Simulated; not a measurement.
{"formula": "Tl2Pb2US6", "space_group": "C2/m", "property": "electric field gradients and quadrupole couplings", "method": {"name": "r²SCAN+rVV10", "program": "dft", "known_error": "In our tests on 74 crystals, 83 quadrupole couplings of various elements lay typically 10% from the measured ones, and within 25% four times in five, though small ones can be far off."}, "notes": ["The gradients are for atoms at rest. Vzz is the tensor's principal value of largest size. A coupling is the size of eQVzz/h, for the isotope's tabulated quadrupole moment Q (Stone, IAEA, INDC(NDS)-0833, 2021). A site's number counts its element's sites in the structure's order. The gradients are calculated with harder PAW data than usual, which can change the gradients at elements other than U by about a tenth.", "Spin–orbit coupling is left out, which can move the gradients at and beside Tl, Pb and U. In our tests it moved some heavy elements' by next to nothing, and Bi's in Bi₂Se₃ by over half.", "The remaining notes are on the crystal's structure and ground state.", "Without spin–orbit coupling, the gap in r²SCAN+rVV10 of a compound of Pb, Bi or Po can be far wider than the real one, as it is in PbTe and Bi₂Te₃.", "With spin–orbit coupling a gap in r²SCAN+rVV10 is usually too narrow, so it needn't be nearer the real one than the gap without."], "structure": {"cell": {"a": 7.238, "b": 12.274, "c": 7.566, "beta": 109.08}, "sites": [["Tl", "4g", 0, 0.1745, 0], ["Pb", "4h", 0, 0.332, 0.5], ["U", "2c", 0, 0, 0.5], ["S", "4i", 0.2135, 0, 0.2878], ["S", "8j", 0.2175, 0.1483, 0.7036]], "relaxed_in": "r²SCAN+rVV10", "starting_structure": "a calculated one from the Alexandria database"}, "values": {"sites": {"Tl": {"Vzz_1e21_V_per_m2": -5.09, "asymmetry": 0.44}, "Pb": {"Vzz_1e21_V_per_m2": 2.89, "asymmetry": 0.58}, "U": {"Vzz_1e21_V_per_m2": 6.97, "asymmetry": 0.41, "Vzz_axis": "at 47° to its shortest bond (to S)"}, "S1": {"Vzz_1e21_V_per_m2": -3.07, "asymmetry": 0.1, "isotope": "33S", "quadrupole_coupling_size_MHz": 5.15, "highest_NQR_line_MHz": 2.58}, "S2": {"Vzz_1e21_V_per_m2": -2.71, "asymmetry": 0.32, "isotope": "33S", "quadrupole_coupling_size_MHz": 4.54, "highest_NQR_line_MHz": 2.31}}}, "ground_state": {"method": "r²SCAN+rVV10", "program": "dft", "energy_above_hull_meV_per_atom": 47, "magnetic_order": "none"}, "run_times": {"this_property": ["r²SCAN+rVV10 single point with electric field gradients (11 atoms, 135 k-points, 800 eV cutoff): 37 s on 16 vCPUs (AMD EPYC)."]}}